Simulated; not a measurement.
{"formula": "HgOs2F11", "space_group": "C2/m", "property": "magnetic ground state among collinear orders", "method": {"name": "r²SCAN", "program": "dft", "known_error": "On insulators without a U in our tests, it told rightly whether a magnet has a net moment or is an antiferromagnet in 124 of 135, missed measured ordered moments by 0.4 μB on average, and gave an order to 9 of 22 that really have none. Its competing phases and elements may have used any of our builds. Put on one zero, their energies agreed within 0.13 meV per atom in nine of ten, but about one magnetic run in fifty ended in another state."}, "notes": ["The moments are spins alone, and a site's is that within a sphere whose radius is about 0.4 of its atom's shortest bond. That holds only a third to three quarters of a 4d or 5d ion's spin.", "A label such as Os2 counts that element's sites, in the structure's order.", "The values with spin–orbit coupling rest on a further run, with no atom moved and the spins started along c. All the others leave it out.", "The magnetic orders were compared without spin–orbit coupling, which is strong on Os, and can change which is lowest."], "caution": "Some of these results are doubtful; see the notes after them.", "structure": {"cell": {"a": 13.115, "b": 10.727, "c": 9.168, "beta": 134.32}, "sites": [["Hg", "4g", 0, 0.2465, 0], ["Os", "4i", 0.1672, 0, 0.5294], ["Os", "4i", 0.3331, 0, 0.1954], ["F", "2c", 0, 0, 0.5], ["F", "2d", 0, 0.5, 0.5], ["F", "4i", 0.1792, 0, 0.919], ["F", "4i", 0.32, 0, 0.5578], ["F", "8j", 0.0744, 0.1258, 0.3298], ["F", "8j", 0.0758, 0.375, 0.8229], ["F", "8j", 0.245, 0.377, 0.2671], ["F", "8j", 0.2461, 0.1235, 0.2244]], "relaxed_in": "r²SCAN", "starting_structure": "a calculated one from the Alexandria database"}, "values": {"magnetic_order": "antiferromagnetic", "kind_of_order_is_decided_in_this_method": true, "net_moment_μB_per_formula_unit": 0.0, "site_moments_μB": {"Hg": [0.32, -0.32], "Os2": [1.29, -1.29], "Os1": [1.27, -1.27], "F3": [0.14, -0.14], "F4": [0.14, -0.14], "F5": [0.12, -0.12], "F8": [0.11, -0.11], "F6": [0.14, -0.14], "F7": [0.11, -0.11]}, "with_spin_orbit": {"sizes_of_spin_moments_μB": {"Hg": 0.32, "Os": 1.23}}, "without_it_on_the_same_k_points": {"sizes_of_spin_moments_μB": {"Hg": 0.32, "Os": 1.28}}, "list_of_orders": [{"order": "the ground state's order (spins opposed in all of the Os–Os pairs at 4.05 Å, half at 4.96 Å, half at 5.91 Å and none at 7.02 Å)", "energy_meV_per_magnetic_atom": -0.4}, {"order": "parallel spins", "energy_meV_per_magnetic_atom": 0}, {"order": "spins opposed in half of the Os–Os pairs at 4.05 Å, half at 4.96 Å, half at 5.91 Å and half at 7.02 Å", "energy_meV_per_magnetic_atom": 10.2}, {"order": "spins opposed in all of the Os–Os pairs at 4.05 Å, half at 4.96 Å, all at 5.91 Å and all at 7.02 Å", "energy_meV_per_magnetic_atom": 22}]}, "ground_state": {"method": "r²SCAN", "program": "dft", "energy_above_hull_meV_per_atom": 32}, "notes_on_the_results": {"notes": ["By their coarse meshes of k-points, the list's energies can be several meV off.", "The crystal's relaxation began in space group I4/mcm with 28 atoms in the primitive cell, and didn't keep that symmetry.", "Spins are opposed in all of the Os2–Os2 pairs at 4.02 Å and in all of the Os1–Os1 pairs at 4.03 Å. The pairs that F bridges at over 140° are Os–F–Os at 4.03 Å (180°), all opposed.", "This is the lowest state found from 11 collinear starts. The list's distances and energies, per Os, are from rougher runs with fewer k-points, on the structure relaxed from parallel spins. With the two compared states relaxed and with the full k-points, this state lies 11.6 meV per Os below parallel spins. The list leaves out further states, from +42 up.", "This order ends lower than in the list, after a relaxation that strains the crystal by up to 1.2% and shifts atoms by up to 0.40 Å.", "Without a U, the gap in r²SCAN of a compound with moments on an open d shell can be several times too narrow."]}}